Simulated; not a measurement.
{"formula": "BiMn2O5", "space_group": "Pbam", "property": "relaxed structure and ground state", "method": {"name": "r²SCAN", "program": "VASP 6.6.1", "in_general": "The crystal is relaxed with density functional theory in VASP, a plane-wave PAW code, using r²SCAN, a meta-GGA functional, with spin. DFT starts from a learned potential's guess (PET-MAD or PET-OMat) where that lies near the starting structure, and from the starting structure too where the guess goes far. A few collinear magnetic orders are tried wherever a moment survives, and the relaxation keeps the starting symmetry unless such an order lowers it. All this is at 0 K, for perfectly ordered crystals, without zero-point energy, spin–orbit coupling, a Hubbard U or long-range dispersion forces. VASP gives the energies, forces and stresses, and our own optimiser moves the atoms and the cell, with the stress corrected for the finite cutoff.", "caveats": ["Spin–orbit coupling, which is left out, may narrow or close this gap. In our tests on 266 insulators with bismuth, pooled over methods from PBE and r²SCAN to hybrids and G₀W₀, it took 0.45 eV off the gap in the median, and up to 1.7."]}, "values": {"volume_Å3_per_atom": 11.56, "density_g_per_cm3": 7.16, "formation_energy_eV_per_atom": -1.878, "cohesive_energy_eV_per_atom": 4.72, "band_gap_eV": 1.63, "least_direct_gap_eV": 1.65, "magnetic_order": "antiferromagnetic", "net_spin_moment_μB_per_formula_unit": 0.0, "largest_atomic_spin_moment_μB": 3.18}, "structure": {"cell": {"a": 7.538, "b": 8.557, "c": 5.736}, "sites": [["Bi", "4g", 0.1566, 0.3334, 0], ["Mn", "4e", 0, 0, 0.2602], ["Mn", "4h", 0.0944, 0.6489, 0.5], ["O", "4f", 0, 0.5, 0.2851], ["O", "4g", 0.1542, 0.0545, 0], ["O", "4h", 0.1454, 0.0723, 0.5], ["O", "8i", 0.1108, 0.7997, 0.2541]], "relaxed_in": "r²SCAN", "starting_structure": "a measured one from the Crystallography Open Database", "before_relaxation": {"space_group": "Pbam", "cell": {"a": 7.54, "b": 8.534, "c": 5.766}, "sites": [["Bi", "4g", 0.1597, 0.3357, 0], ["Mn", "4e", 0, 0, 0.262], ["Mn", "4h", 0.093, 0.646, 0.5], ["O", "4f", 0, 0.5, 0.281], ["O", "4g", 0.147, 0.075, 0], ["O", "4h", 0.147, 0.082, 0.5], ["O", "8i", 0.114, 0.824, 0.25]]}}, "measured": ["Measured at an unlisted temperature: a = 7.540 Å, b = 8.534 Å and c = 5.766 Å (Niizeki and Wachi, Zeitschrift für Kristallographie 127, 173, 1968; COD 9008146). The relaxed volume is 0.3% smaller. In the measured cell, the relaxed fractional coordinates put every atom within 0.21 Å of its measured place. One Mn atom's 5 nearest O in the measured crystal lie at a mean of 2.01 Å, and in the relaxed one the same atoms lie at a mean of 1.94 Å. Either the calculation or the measurement may be at fault, since published coordinates are often much less sure than the cell."], "notes_on_the_results": {"notes": ["Relaxed BiMn₂O₅: space group Pbam, 32 atoms in the primitive cell, 11.56 Å³ per atom, 7.16 g/cm³", "Neighbours: Bi has 8 O at 2.30 to 2.74 Å. Mn1 has 6 O (2 at 1.86, 2 at 1.91 and 2 at 1.95 Å) [MnO₆ octahedron, angles 80 to 98°]. Mn2 has 5 O (2 at 1.91, 2 at 1.92 and 1 at 2.07 Å) [MnO₅ square pyramid]. O1 and O2 have 2 Mn at 1.91 to 1.95 Å (100° apart) and 2 Bi at 2.37 to 2.47 Å. O3 has 3 Mn (2 at 1.86 and 1 at 2.07 Å). O4 has 2 Mn at 1.91 and 1.92 Å (124° apart) and 2 Bi at 2.30 and 2.74 Å. The shortest Mn–Mn distance is 2.75 Å, Bi–Mn 3.31 Å and Bi–Bi 3.70 Å.", "DFT ends in this structure both from the starting structure and from a learned potential's guess.", "Formation energy: −1.878 eV per atom, from rhombohedral Bi (space group R-3m), antiferromagnetic δ-Mn (space group Im-3m, lower in r²SCAN than its usual form) and O₂ molecules.", "Magnetism: antiferromagnetic, with no net moment. Spins are parallel out to 2.75 Å, and opposed in all of the Mn2–Mn2 pairs at 2.92 Å and in all of the Mn1–Mn1 pairs at 2.98 Å. The moments within atomic spheres, whose radii are about 0.4 of each atom's shortest bond and so grow with it, are Mn1 ±2.39, Mn2 ±3.17 μB.", "This is the lowest state found from 26 collinear starts. On the structure relaxed from parallel spins, rougher runs with fewer k-points give the states these energies in meV per Mn, by the share of pairs that are opposed: this order (none of Mn1–Mn1 at 2.78 Å, all of Mn2–Mn2 at 2.93 Å, all of Mn1–Mn1 at 2.99 Å and all of Mn1–Mn2 at 3.61 Å), −20; none of Mn1–Mn1 at 2.78 Å, all of Mn2–Mn2 at 2.93 Å, none of Mn1–Mn1 at 2.99 Å, half of Mn1–Mn2 at 3.61 Å and all of Mn2–Mn2 at 4.14 Å, −17.2; none of Mn1–Mn1 at 2.78 Å, all of Mn2–Mn2 at 2.93 Å, none of Mn1–Mn1 at 2.99 Å, half of Mn1–Mn2 at 3.61 Å and none of Mn2–Mn2 at 4.14 Å, −16.5; all of Mn1–Mn1 at 2.78 Å, all of Mn2–Mn2 at 2.93 Å, none of Mn1–Mn1 at 2.99 Å and half of Mn1–Mn2 at 3.61 Å, −14.6; parallel, 0. With each relaxed and with the full k-points, this state lies 25 meV per Mn below parallel spins. In the rougher runs, another order has nearly this one's energy, and a gap in r²SCAN that is about 0.4 eV narrower. The list leaves out further states, from −14.7 up.", "Band gap (r²SCAN): 1.63 eV, indirect. The least direct gap is 1.65 eV. That is in the zone of the magnetic cell, which is twice as large as the crystal's primitive cell and folds its bands. Spin–orbit coupling, which is left out, may narrow or close this gap. In our tests on 266 insulators with bismuth, pooled over methods from PBE and r²SCAN to hybrids and G₀W₀, it took 0.45 eV off the gap in the median, and up to 1.7."]}, "run_times": {"this_calculation": ["The learned potential PET-OMat, first guess at the structure, which DFT may not use (32 atoms): 13 s on 4 vCPUs (AMD EPYC).", "VASP, r²SCAN single point, 6 runs (32 atoms, spin-polarised, light settings): from 26 min to 32 min (both of those: 24 k-points) on 4 vCPUs (AMD EPYC), summing to 2.9 h.", "VASP, r²SCAN single point, 28 runs (spin-polarised): from 6.7 min (32 atoms, 24 k-points, light settings) to 80 min (64 atoms, 36 k-points) on 16 vCPUs, summing to 9.8 h.", "VASP, r²SCAN single point (64 atoms, 36 k-points, spin-polarised): 70 min on 32 vCPUs (AMD EPYC).", "The learned potential PET-OMat, finite-difference Hessian to precondition DFT's relaxation, 6 runs: from 11 s (32 atoms) to 25 s (64 atoms) on 4 vCPUs (AMD EPYC), summing to 1.7 min.", "VASP, r²SCAN relaxation, 4 runs (32 atoms, spin-polarised): from 20 min (16 k-points, 3 steps) to 51 min (16 k-points, 8 steps) on 16 vCPUs (Intel Xeon), summing to 1.9 h.", "VASP, r²SCAN relaxation, 2 runs (64 atoms, 8 k-points, spin-polarised): 64 min (3 steps) and 3.4 h (10 steps) on 32 vCPUs (AMD EPYC).", "VASP, r²SCAN single point with band energies (64 atoms, 36 k-points, bands at 150 k-points, spin-polarised): 9.6 h on 32 vCPUs (Intel Xeon).", "Together these used 687 vCPU-hours."]}}